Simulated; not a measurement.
{"formula": "SnSbF5", "space_group": "Pbcm", "property": "refractive index and optical absorption", "method": {"name": "r²SCAN+rVV10 by independent particles, moved to HSE06's gap, without excitons, local fields, phonons or spin–orbit coupling", "program": "dft", "known_error": "In our tests on 54 crystals with direct gaps over 1.2 eV, it missed the refractive index measured below the gap by 3% on average, while Abbe numbers were about a quarter too high, and absorption near the edge was often only half the measured."}, "notes": ["Local fields would lower the index and the absorption most for light polarised perpendicular to its layers. In our tests on four layered semiconductors, that index less the one within the layers was 0.2 to 0.6 too high, so a large birefringence may be half the real one, and a small one many times too small or of the wrong sign. If p, d or f levels of Sb form a band edge, spin–orbit coupling mixes them, which can brighten a weak or forbidden transition, though not one that parity forbids, and can shrink the spread between polarisations.", "The onsets rest on HSE06's gap, which is too narrow in such halides, and leave out excitons, which lower a real edge and so take back part of that error. In our tests on five, that gap lay from 1.5 eV under the measured edge of absorption to 0.3 above it.", "The remaining notes are on the crystal's structure and ground state.", "The gap of a halide in r²SCAN+rVV10 is typically 25 to 35% too narrow, by our tests."], "caution": "The crystal's structure or ground state is in some doubt; see the notes after the results.", "values": {"refractive_index_at_long_wavelengths": 1.78, "electronic_permittivity": 3.18, "refractive_index_at_589_nm": 1.82, "refractive_index_at_589_nm_by_polarisation": {"along a": 1.79, "along b": 1.82, "along c": 1.86}, "birefringence_at_long_wavelengths": 0.058, "birefringence_at_589_nm": 0.066, "abbe_number": 28, "onset_of_direct_absorption_at_1_per_μm_eV": 5.42, "onset_above_band_gap_eV": 0.15, "onset_of_direct_absorption_at_10_per_μm_eV": 5.61, "direct_absorption_at_589_nm_per_μm": 0, "efficiency_of_an_ideal_solar_cell_0.5_μm_thick_by_direct_absorption_percent": 0.0}, "structure": {"cell": {"a": 4.642, "b": 8.894, "c": 10.752}, "sites": [["Sn", "4c", 0.0116, 0.25, 0], ["Sb", "4d", 0.4537, 0.5211, 0.25], ["F", "4d", 0.1915, 0.693, 0.25], ["F", "8e", 0.1524, 0.0411, 0.615], ["F", "8e", 0.3649, 0.1672, 0.1094]], "relaxed_in": "r²SCAN+rVV10", "starting_structure": "a guess, made by putting other elements into another crystal's structure, and relaxing or resizing it with learned potentials"}, "ground_state": {"method": "r²SCAN+rVV10", "program": "dft", "energy_above_hull_meV_per_atom": 0, "magnetic_order": "none"}, "notes_on_the_results": {"notes": ["Every transition is moved up by 0.75 eV, which makes the least direct gap 5.27 eV, as in HSE06. That is also its band gap.", "The transition across r²SCAN+rVV10's least direct gap, at Γ, is forbidden or nearly so: its Kane energy 2|p|²/m is under 0.01 eV. The first transition at that point whose mean Kane energy is 1 eV or more lies 0.16 eV higher.", "Some polarisation reaches 1 per μm at 5.41 eV, and at 5.52 eV all of them do, a spread of 0.11 eV. By axis, it is first reached at 5.52 eV along a, 5.41 eV along b and 5.50 eV along c.", "Up to 12 eV, the mean ε₂, smoothed by 0.1 eV, has peaks of 6.3 at 6.1 eV, 3.4 at 7.9 eV and 3.1 at 8.9 eV.", "The remaining notes are on the crystal's structure and ground state.", "Learned potentials relaxed some other structures of this formula and put them higher, and DFT didn't calculate them, so one may still be lower."]}, "run_times": {"this_property": ["HSE06 single point with band energies (28 atoms, 16 k-points, bands at 5 k-points): 37 s on 16 vCPUs (AMD EPYC).", "r²SCAN+rVV10 single point with independent-particle optics (28 atoms, 40 k-points, 91 empty bands, k·p interpolation between the k-points): 15 min on 4 vCPUs (AMD EPYC).", "r²SCAN+rVV10 single point with independent-particle optics (28 atoms, 40 k-points, 1 k-point for the optics, 56 empty bands): 22 s on 16 vCPUs (AMD EPYC).", "Together these used 75 vCPU-minutes."]}}